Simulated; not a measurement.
{"material": "amorphous SiO₂/largely crystalline HfO₂ with an oxide layer of Ac, at 10.9×10¹⁴ cations/cm²", "family": "thinner and thicker dipole layers between amorphous silica and largely crystalline hafnia", "design": {"dopant": "Ac", "codopant": null, "share": 50, "cations": 12}, "added_cations_1e14_per_cm2": {"Ac": 10.88}, "method": "Learned potentials made this structure. NEP89 quenched the two films, and PET-MAD relaxed them, and then, with every mass set to 25 u, melted the middle of the stack at 5000 K, held it at 3200 K for 4.5 ps, cooled it to 1400 K in 9 ps and then to 100 K, and relaxed it. r²SCAN at 500 eV (PAW, Γ point, dipole correction) then relaxed it for up to 12 steps, towards 0.12 eV/Å. Atoms tagged 0 stayed where the potentials put them, and those tagged 2 moved as one body. The undoped stacks' and crystalline oxides' values were calculated beforehand in the DFT code, with the same PAW files. A threshold shift is the vacuum step of a blank, which is the same stack with a layer of HfO₂, less this stack's. The blank's layer has as many cations as this one. What HSE06 adds to the blank is taken from a blank with eight. No cell was tested for whether bonds still join the silica to the hafnia.", "check_against_measurements": "At this dose the method failed its check. With La, Al and Y, mean shifts from the blank were 0.37 V off, where predicting no shift gives 0.29, though the three came out in the measured order. From the stack with no layer, which wasn't the check's zero, they were 0.20 V off. The measured values were interpolated or scaled from other doses, and the other elements and quantities are unchecked at this one. No measured shift was compared for Ac.", "limits": "There is no silicon channel, gate metal or fixed charge, and the layer was put at the interface by hand. The potentials have no explicit long-range electrostatics. PET-MAD's energies favour large dipoles more than r²SCAN's do, so it probably exaggerates differences between layers. The slab's free faces can set its gap. The melt's height is fixed by an assumed volume for each oxide, which the added thickness mostly repeats.", "note": "This is one small glass. Its step scatters from glass to glass by 0.6 to 1.2 V, depending on the layer, so only the mean of many is a prediction. A state's shares are as the DFT code divides it among the atoms, and another division would give other shares.", "zero_of_the_shifts": "The blank only adds HfO₂ to HfO₂, which should shift nothing, yet its vacuum step lies 0.41 ± 0.05 V from that of the stack with no layer, for an unknown cause. So the zero of these shifts is unsure by about that much, and those from the blank were mostly more negative than the measured ones.", "threshold_shift_of_all_cells_V": {"mean": -0.761, "standard_error": 0.081, "cells": 127, "mean_from_the_stack_with_no_layer": -0.349}, "r2SCAN": {"vacuum_step_hafnia_less_silica_eV": 0.146, "slab_gap_eV": 3.428, "highest_filled_state_shares": {"O": 0.94, "Si": 0.0, "Hf": 0.02, "Ac": 0.04}, "lowest_empty_state_shares": {"O": 0.69, "Si": 0.24, "Hf": 0.0, "Ac": 0.07}, "threshold_shift_V": -1.94, "largest_force_left_eV_per_angstrom": 0.078, "dopants": {"Ac": {"effective_coordination_number": 5.5, "oxygen_bond_angstrom": 2.523, "share_of_its_oxygens_on_Si": 0.51, "share_of_its_oxygens_on_Hf": 0.47}}, "Si_O_Si_bridges": 38, "oxygens_on_one_Si": 20, "O_O_bonds": 0}, "structure_from_the_learned_potentials": {"cell_angstrom": [10.5, 10.5, 32.0], "elements": "O O O O O O O O O O Si O O Si O Si O Si Si Si O O Si O Si Si O O O O O O O O O Si Si Si Si O O O O Si Si Si Si O O O O O O Si O Si Si Si O Si Si O O O Si O O O O O O O O O Hf O O Hf O O O O Hf Hf O Hf Hf O O O O O O O Hf Hf Hf O O O Hf O O O O Hf O O O O O Hf Hf O O O O Hf O O O Hf Hf O O Hf Hf O O O Hf O Hf O O Hf Hf O Hf O Hf O O O Ac Ac Ac Ac Ac O O O O O O Ac O Ac O Ac O O O O Ac O Ac O O O O Ac O Ac", "tags": "111111010110011001101100110001111110100000001100101011010100010101000000212212122222111121121111122112211112221212222211212122112222211111212211111111111111111111111111111111", "positions_angstrom": [[3.682, 5.649, 10.233], [5.351, 7.587, 10.926], [10.129, 7.106, 13.511], [1.47, 0.597, 10.076], [9.564, 6.138, 11.142], [1.764, 3.261, 13.934], [4.453, 9.65, 6.898], [0.016, 1.682, 19.464], [8.537, 1.467, 6.449], [7.737, 7.637, 10.003], [3.423, 4.46, 11.388], [7.376, 3.233, 5.136], [0.946, 4.693, 7.138], [5.203, 2.803, 16.437], [6.153, 10.159, 10.506], [6.876, 3.673, 9.06], [5.668, 2.308, 6.661], [4.514, 7.807, 16.611], [1.744, 2.178, 10.427], [7.638, 4.477, 6.177], [7.463, 4.818, 10.081], [6.9, 2.155, 9.71], [7.037, 1.801, 5.921], [3.736, 7.984, 8.957], [0.887, 3.775, 12.686], [10.499, 10.338, 9.73], [4.227, 7.091, 6.55], [0.634, 2.072, 6.729], [2.06, 8.692, 7.031], [7.719, 5.611, 13.766], [3.798, 2.876, 15.512], [4.574, 4.633, 12.481], [8.663, 10.239, 17.884], [0.681, 2.555, 11.623], [2.28, 5.086, 15.9], [10.15, 5.696, 7.162], [9.326, 5.737, 13.977], [1.544, 3.213, 7.467], [5.978, 0.838, 9.308], [6.539, 0.26, 5.544], [0.088, 8.867, 8.864], [5.784, 6.479, 8.526], [7.687, 3.846, 7.675], [4.573, 2.698, 7.787], [6.723, 8.61, 10.949], [4.658, 6.834, 9.649], [0.469, 8.68, 7.282], [9.09, 5.178, 6.036], [7.134, 8.688, 12.486], [5.279, 3.87, 8.702], [3.874, 8.726, 15.41], [10.352, 9.984, 6.506], [1.857, 4.866, 11.877], [9.508, 8.903, 17.552], [9.738, 0.863, 8.636], [2.293, 3.554, 15.449], [5.798, 6.813, 6.919], [8.532, 6.144, 9.949], [4.536, 1.378, 8.743], [9.944, 0.983, 7.036], [3.575, 8.362, 7.368], [9.998, 9.809, 11.166], [6.461, 5.6, 6.09], [3.232, 7.567, 17.62], [6.073, 9.755, 6.761], [5.287, 1.224, 16.8], [9.519, 5.755, 8.655], [6.605, 8.215, 6.609], [3.15, 3.108, 7.126], [6.627, 10.364, 8.177], [1.504, 2.949, 9.055], [10.481, 7.232, 6.764], [4.624, 1.361, 25.046], [8.506, 2.16, 21.957], [1.122, 8.082, 26.436], [1.119, 9.336, 24.853], [1.77, 6.894, 19.679], [6.37, 5.498, 25.336], [2.99, 7.968, 23.174], [1.124, 6.611, 25.048], [6.37, 4.123, 26.806], [8.118, 9.338, 24.853], [9.871, 5.5, 25.336], [4.623, 2.831, 26.438], [9.982, 4.392, 13.18], [2.668, 6.62, 21.662], [9.86, 0.883, 21.101], [9.896, 4.755, 23.004], [8.121, 6.614, 25.046], [6.263, 2.786, 23.05], [2.845, 5.254, 23.266], [1.125, 4.085, 24.856], [5.058, 6.452, 15.877], [7.032, 1.969, 19.574], [7.909, 9.088, 22.648], [1.294, 3.786, 22.775], [6.416, 3.916, 19.302], [2.873, 1.683, 26.864], [2.871, 4.124, 26.814], [9.835, 10.021, 22.964], [6.509, 1.454, 21.569], [9.867, 1.684, 26.863], [2.873, 6.935, 26.864], [5.051, 3.06, 20.821], [7.938, 10.301, 21.037], [8.049, 3.906, 22.809], [4.975, 0.2, 21.037], [6.371, 9.375, 26.811], [8.122, 1.366, 25.038], [4.622, 6.613, 25.044], [2.807, 0.027, 23.028], [9.869, 0.248, 25.337], [4.629, 4.056, 22.679], [6.37, 6.932, 26.863], [9.871, 6.934, 26.862], [4.628, 9.337, 24.851], [4.619, 4.086, 24.855], [2.871, 0.249, 25.336], [6.259, 6.028, 19.3], [6.033, 8.086, 22.332], [1.12, 1.361, 25.053], [4.478, 9.316, 22.622], [4.623, 8.082, 26.436], [7.683, 4.661, 20.944], [2.872, 9.375, 26.805], [8.121, 2.832, 26.432], [2.178, 8.846, 19.24], [6.38, 10.489, 23.189], [8.121, 4.09, 24.85], [6.376, 1.681, 26.861], [8.121, 8.083, 26.437], [9.87, 4.126, 26.807], [6.374, 0.246, 25.335], [4.949, 3.661, 17.83], [9.027, 7.596, 18.444], [1.237, 9.113, 22.765], [6.489, 6.405, 21.28], [6.454, 5.341, 23.134], [1.121, 2.834, 26.44], [1.068, 9.913, 20.772], [2.872, 5.496, 25.341], [9.866, 9.376, 26.808], [0.743, 7.349, 22.052], [8.299, 7.398, 21.611], [4.798, 6.98, 13.504], [9.155, 9.898, 13.672], [2.746, 0.347, 16.152], [9.963, 6.059, 20.26], [1.197, 7.513, 15.401], [8.319, 1.493, 13.733], [2.544, 7.297, 13.179], [1.651, 4.74, 21.056], [6.371, 3.406, 15.511], [7.903, 4.226, 18.02], [9.23, 8.439, 15.995], [7.556, 6.318, 16.861], [3.109, 2.778, 22.725], [9.793, 2.792, 17.598], [3.182, 2.875, 10.932], [2.681, 5.144, 18.357], [3.15, 10.435, 18.519], [0.983, 9.825, 14.76], [5.824, 8.425, 17.303], [4.51, 5.695, 21.34], [7.092, 3.299, 13.292], [1.475, 2.558, 16.438], [0.952, 7.403, 11.437], [3.489, 8.49, 20.803], [9.635, 5.557, 15.553], [0.667, 9.02, 17.756], [0.692, 1.996, 22.097], [6.334, 10.339, 18.576], [0.417, 4.669, 18.404], [2.848, 1.377, 20.814]]}, "structure_after_r2SCAN": {"cell_angstrom": [10.5, 10.5, 32.0], "elements": "O O O O O O O O O O Si O O Si O Si O Si Si Si O O Si O Si Si O O O O O O O O O Si Si Si Si O O O O Si Si Si Si O O O O O O Si O Si Si Si O Si Si O O O Si O O O O O O O O O Hf O O Hf O O O O Hf Hf O Hf Hf O O O O O O O Hf Hf Hf O O O Hf O O O O Hf O O O O O Hf Hf O O O O Hf O O O Hf Hf O O Hf Hf O O O Hf O Hf O O Hf Hf O Hf O Hf O O O Ac Ac Ac Ac Ac O O O O O O Ac O Ac O Ac O O O O Ac O Ac O O O O Ac O Ac", "tags": "111111010110011001101100110001111110100000001100101011010100010101000000212212122222111121121111122112211112221212222211212122112222211111212211111111111111111111111111111111", "positions_angstrom": [[3.67, 5.63, 10.163], [5.356, 7.594, 10.883], [10.208, 7.227, 13.401], [1.477, 0.604, 10.063], [9.592, 6.137, 11.12], [1.738, 3.286, 13.884], [4.453, 9.65, 6.898], [0.128, 1.938, 19.249], [8.537, 1.467, 6.449], [7.74, 7.643, 9.992], [3.435, 4.467, 11.371], [7.376, 3.233, 5.136], [0.946, 4.693, 7.138], [5.299, 2.928, 16.198], [6.129, 10.162, 10.487], [6.876, 3.673, 9.06], [5.668, 2.308, 6.661], [4.625, 7.952, 16.494], [1.738, 2.188, 10.438], [7.638, 4.477, 6.177], [7.468, 4.818, 10.068], [6.912, 2.15, 9.679], [7.037, 1.801, 5.921], [3.736, 7.984, 8.957], [0.874, 3.827, 12.644], [10.497, 10.351, 9.731], [4.227, 7.091, 6.55], [0.634, 2.072, 6.729], [2.06, 8.692, 7.031], [7.792, 5.825, 13.754], [3.938, 2.991, 15.209], [4.643, 4.647, 12.382], [8.896, 10.609, 17.516], [0.648, 2.604, 11.58], [2.482, 5.245, 15.665], [10.15, 5.696, 7.162], [9.404, 5.883, 13.903], [1.544, 3.213, 7.467], [5.978, 0.838, 9.308], [6.539, 0.26, 5.544], [0.088, 8.867, 8.864], [5.784, 6.479, 8.526], [7.687, 3.846, 7.675], [4.573, 2.698, 7.787], [6.721, 8.61, 10.941], [4.65, 6.822, 9.647], [0.469, 8.68, 7.282], [9.09, 5.178, 6.036], [7.07, 8.695, 12.481], [5.279, 3.87, 8.702], [4.015, 8.813, 15.239], [10.352, 9.984, 6.506], [1.876, 4.888, 11.838], [9.607, 9.161, 17.33], [9.738, 0.863, 8.636], [2.446, 3.692, 15.312], [5.798, 6.813, 6.919], [8.545, 6.156, 9.963], [4.536, 1.378, 8.743], [9.944, 0.983, 7.036], [3.575, 8.362, 7.368], [9.952, 9.848, 11.129], [6.461, 5.6, 6.09], [3.322, 7.742, 17.478], [6.073, 9.755, 6.761], [5.401, 1.349, 16.537], [9.519, 5.755, 8.655], [6.605, 8.215, 6.609], [3.15, 3.108, 7.126], [6.627, 10.364, 8.177], [1.504, 2.949, 9.055], [10.481, 7.232, 6.764], [4.67, 1.545, 24.771], [8.552, 2.362, 21.72], [1.168, 8.266, 26.16], [1.165, 9.52, 24.577], [1.826, 7.098, 19.479], [6.416, 5.682, 25.06], [3.04, 8.195, 22.926], [1.17, 6.795, 24.772], [6.416, 4.307, 26.53], [8.164, 9.522, 24.577], [9.917, 5.684, 25.06], [4.669, 3.015, 26.162], [9.981, 4.484, 13.112], [2.716, 6.848, 21.429], [9.916, 1.105, 20.831], [9.944, 4.968, 22.749], [8.167, 6.798, 24.77], [6.31, 3.007, 22.793], [2.876, 5.459, 23.014], [1.17, 4.269, 24.58], [5.195, 6.568, 15.835], [7.143, 2.21, 19.359], [7.955, 9.305, 22.354], [1.338, 3.982, 22.5], [6.495, 4.127, 19.041], [2.919, 1.867, 26.588], [2.917, 4.308, 26.538], [9.881, 10.249, 22.719], [6.54, 1.678, 21.308], [9.912, 1.869, 26.587], [2.919, 7.119, 26.588], [5.102, 3.29, 20.562], [7.997, 10.5, 20.744], [8.099, 4.111, 22.528], [5.001, 0.452, 20.764], [6.417, 9.559, 26.536], [8.168, 1.55, 24.762], [4.667, 6.797, 24.769], [2.856, 0.252, 22.784], [9.915, 0.432, 25.061], [4.662, 4.252, 22.4], [6.416, 7.116, 26.587], [9.917, 7.118, 26.586], [4.673, 9.522, 24.575], [4.664, 4.27, 24.579], [2.917, 0.433, 25.06], [6.264, 6.213, 19.07], [6.067, 8.325, 22.048], [1.166, 1.545, 24.777], [4.51, 9.567, 22.319], [4.669, 8.266, 26.16], [7.729, 4.887, 20.698], [2.918, 9.56, 26.529], [8.167, 3.016, 26.156], [2.262, 9.03, 18.985], [6.432, 10.71, 22.921], [8.167, 4.274, 24.574], [6.422, 1.866, 26.585], [8.166, 8.267, 26.161], [9.916, 4.31, 26.532], [6.42, 0.43, 25.06], [5.013, 3.771, 17.594], [9.024, 7.986, 18.32], [1.292, 9.35, 22.476], [6.52, 6.625, 21.04], [6.493, 5.556, 22.883], [1.167, 3.018, 26.164], [1.114, 10.135, 20.504], [2.918, 5.68, 25.065], [9.912, 9.56, 26.532], [0.792, 7.563, 21.835], [8.33, 7.606, 21.369], [4.943, 7.042, 13.472], [9.27, 10.004, 13.669], [2.849, 0.49, 15.888], [10.023, 6.255, 20.015], [1.319, 7.597, 15.302], [8.477, 1.664, 13.729], [2.653, 7.383, 13.038], [1.73, 4.902, 20.783], [6.506, 3.558, 15.359], [8.006, 4.463, 17.832], [9.278, 8.59, 15.817], [7.644, 6.561, 16.68], [3.15, 2.989, 22.443], [9.854, 3.001, 17.305], [3.18, 2.871, 10.92], [2.77, 5.258, 18.225], [3.19, 10.646, 18.288], [1.095, 9.936, 14.544], [5.932, 8.595, 17.17], [4.537, 5.905, 21.097], [7.259, 3.437, 13.169], [1.727, 2.772, 16.444], [1.033, 7.467, 11.406], [3.533, 8.707, 20.584], [9.807, 5.699, 15.452], [0.768, 9.184, 17.499], [0.736, 2.203, 21.849], [6.554, 10.558, 18.318], [0.491, 4.892, 18.184], [2.845, 1.679, 20.417]]}, "run_times": ["melt and quench of 2 cells with the learned potential PET-MAD, 64 runs (174 atoms): 2,699 to 5,147 s each on 4 vCPUs (AMD EPYC, Intel Xeon).", "r²SCAN relaxation, 128 runs (174 atoms): 419 to 4,135 s each on 16 vCPUs (AMD EPYC, Intel Xeon).", "a step, with no result as it stopped with an error, 8 runs: 7 to 9 s each on 16 vCPUs (AMD EPYC, Intel Xeon)."]}